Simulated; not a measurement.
{"formula": "Cs3SrCr2Br9", "space_group": "P-3m1", "property": "Bader charges", "method": {"name": "r²SCAN+U+rVV10 (U = 1 eV on Cr), with Bader's analysis of the density", "program": "our DFT code", "known_error": "In our tests on over 100 crystals, our DFT code's and VASP's mean charges of an element differed by 0.01 e in the median, and by about 0.3 e at most, in perchlorates, where our DFT code's match a calculation with all the electrons."}, "notes": ["Sites are numbered by element in the order of the structure's list, and are given only where an element's atoms differ by 0.05 e or more.", "A Bader charge is not an oxidation state: in a salt it's usually smaller, and in an alloy it also counts how the atoms share the space.", "Our own script averages the atoms' charges, and gives any maximum of the density on a bond between two like atoms of a non-metal or metalloid to those atoms.", "Electrons between the atoms, as in an electride, count as an atom's unless the density has a maximum there.", "The remaining notes are on the crystal's structure and ground state.", "r²SCAN+U+rVV10 can choose the wrong magnetic order, or give one to a crystal that really has none."], "caution": "The crystal's structure or ground state is in some doubt; see the notes after the results.", "values": {"mean_charges_e": {"Cs": 0.86, "Sr": 1.55, "Cr": 1.28, "Br": -0.74}, "charges_of_unlike_sites_e": {"Br1": -0.71, "Br2": -0.76}, "mean_basin_volumes_Å3": {"Cs": 38.8, "Sr": 18.2, "Cr": 12.2, "Br": 37.4}}, "structure": {"cell": {"a": 7.74, "c": 9.551}, "sites": [["Cs", "1a", 0, 0, 0], ["Cs", "2d", "1/3", "2/3", 0.3281], ["Sr", "1b", 0, 0, 0.5], ["Cr", "2d", "1/3", "2/3", 0.8484], ["Br", "3e", 0.5, 0, 0], ["Br", "6i", 0.1757, 0.8243, 0.6842]], "relaxed_in": "r²SCAN+U+rVV10 (U = 1 eV on Cr)", "starting_structure": "a calculated one from the Alexandria database"}, "ground_state": {"method": "r²SCAN+U+rVV10", "program": "our DFT code", "energy_above_hull_meV_per_atom": 42, "magnetic_order": "ferromagnetic", "kind_of_order_is_decided_in_this_method": false}, "notes_on_the_results": {"notes": ["The remaining notes are on the crystal's structure and ground state.", "The magnetic order is undecided, since the lowest states are too close to rank with confidence.", "The Cr ions lie on a symmetry axis and, by a rough count from the net moment, may have their d level partly filled, and no run started from a Jahn–Teller distortion that alternates from ion to ion. So r²SCAN+U+rVV10 could have missed a gap that needs such a distortion, or an order of the orbitals or charges.", "The crystal comes out as a metal with its U, which suits insulators: a U favours moments, and an order of charges or orbitals that would open a gap can be missed."]}, "run_times": {"this_property": ["Our DFT code, r²SCAN+U+rVV10 single point with Bader charges (15 atoms, 384 k-points, spin-polarised): 54 s on 16 vCPUs (Intel Xeon)."]}}